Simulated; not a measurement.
{"formula": "AgSbS", "space_group": "Pnma", "property": "Seebeck coefficient against doping and temperature", "of": {"carriers": "holes"}, "method": {"name": "Boltzmann equation at a constant relaxation time, on HSE06's bands with spin–orbit coupling, as our own script fitted them to its levels and r²SCAN's", "program": "The DFT code and BoltzTraP2 26.3.1", "known_error": "In our tests on 16 doped crystals with gaps under 1 eV in r²SCAN, it missed 66 measured coefficients by 20 μV/K in the median, and nine in ten by under 70."}, "notes": ["BoltzTraP2 interpolated the bands from 247 k-points that symmetry leaves distinct, and misses further points near the edges by about 1 meV.", "Each mass is that of one parabolic band with as many holes and the same conductivity or Seebeck coefficient. Those are of the holes alone, and count the undoped crystal's own among them.", "The values without an axis are for grains of all orientations side by side.", "While one sign of carrier conducts, the coefficient depends on how the relaxation time changes with energy, and not on its length. The second set of values has scattering in proportion to the density of states, which in doped crystals missed measurements by more, nearly always falling short, and sometimes had the wrong sign.", "Doping only moves the Fermi level in the static crystal's bands, which is crude at 10²¹ per cm³. Phonon drag and polarons are left out, and whether the crystal can be so doped or so heated isn't calculated.", "The remaining notes are on the crystal's structure and ground state.", "r²SCAN+rVV10 puts Cu's and Ag's filled d levels too high, so such a compound's gap is typically 0.6 to 1.1 eV too narrow, and can close."], "caution": "Some of these results are doubtful; see the notes after them.", "values": {"net_doping_per_cm3": [1e+18, 1e+19, 1e+20, 1e+21], "seebeck_coefficient_microvolt_per_K": {"300 K": [390, 211, 104, 37], "600 K": [532, 348, 188, 73], "900 K": [81, 403, 249, 105]}, "seebeck_coefficient_with_scattering_by_density_of_states_microvolt_per_K": {"300 K": [295, 121, 30, 13], "600 K": [418, 230, 85, 32], "900 K": [151, 294, 140, 53]}, "seebeck_coefficient_by_axis_microvolt_per_K": {"a": {"300 K": [428, 257, 148, 25], "600 K": [592, 399, 217, 50], "900 K": [471, 444, 255, 73]}, "b": {"300 K": [372, 190, 75, 38], "600 K": [489, 310, 155, 77], "900 K": [-112, 351, 224, 115]}, "c": {"300 K": [410, 228, 101, 52], "600 K": [548, 363, 201, 97], "900 K": [155, 433, 276, 131]}}, "conductivity_over_relaxation_time_1e18_per_ohm_m_s": {"300 K": [0.063, 0.58, 4.3, 34], "600 K": [0.048, 0.46, 4.1, 33], "900 K": [0.13, 0.42, 3.8, 32]}, "conductivity_over_relaxation_time_by_axis_1e18_per_ohm_m_s": {"a": {"300 K": [0.036, 0.34, 4.2, 42], "600 K": [0.041, 0.41, 4.5, 38], "900 K": [0.086, 0.43, 4.3, 34]}, "b": {"300 K": [0.12, 1.0, 5.8, 31], "600 K": [0.07, 0.66, 5.0, 31], "900 K": [0.21, 0.52, 4.3, 31]}, "c": {"300 K": [0.037, 0.36, 3.0, 30], "600 K": [0.032, 0.31, 2.9, 30], "900 K": [0.086, 0.31, 2.9, 30]}}, "undoped_seebeck_coefficient_microvolt_per_K": {"600 K": -136, "900 K": -118}, "undoped_seebeck_coefficient_with_scattering_by_density_of_states_microvolt_per_K": {"600 K": 191, "900 K": -6}, "undoped_seebeck_coefficient_by_axis_microvolt_per_K": {"a": {"600 K": 562, "900 K": 386}, "b": {"600 K": -306, "900 K": -287}, "c": {"600 K": -112, "900 K": -46}}, "undoped_conductivity_over_relaxation_time_1e18_per_ohm_m_s": {"600 K": 0.007, "900 K": 0.13}, "undoped_conductivity_over_relaxation_time_by_axis_1e18_per_ohm_m_s": {"a": {"600 K": 0.0031, "900 K": 0.065}, "b": {"600 K": 0.013, "900 K": 0.23}, "c": {"600 K": 0.0046, "900 K": 0.084}}, "undoped_carriers_of_each_sign_per_cm3": {"600 K": 6.4e+16, "900 K": 1.3e+18}, "fermi_level_below_the_valence_band_top_eV": {"300 K": [-0.05, 0.02, 0.13, 0.36], "600 K": [-0.18, -0.05, 0.09, 0.34], "900 K": [-0.29, -0.15, 0.04, 0.33]}, "conductivity_mass_in_electron_masses": {"300 K": [0.45, 0.49, 0.65, 0.82], "600 K": [0.6, 0.61, 0.68, 0.86], "900 K": [0.69, 0.7, 0.73, 0.89]}, "seebeck_mass_in_electron_masses": {"300 K": [0.45, 0.49, 0.82, 1.2], "600 K": [0.72, 0.75, 0.93, 1.3], "900 K": [0.94, 0.95, 1.0, 1.3]}, "highest_power_factor_over_relaxation_time_1e10_W_per_m_K2_s": {"300 K": 6.2, "600 K": 20, "900 K": 36}, "doping_at_that_power_factor_per_cm3": {"300 K": 3e+20, "600 K": 4e+20, "900 K": 7e+20}, "seebeck_coefficient_at_that_power_factor_microvolt_per_K": {"300 K": 70, "600 K": 110, "900 K": 126}, "with_a_coefficient_of_at_least_100_microvolt_per_K": {"highest_power_factor_over_relaxation_time_1e10_W_per_m_K2_s": {"300 K": 5.0}, "doping_at_that_power_factor_per_cm3": {"300 K": 1e+20}, "seebeck_coefficient_at_that_power_factor_microvolt_per_K": {"300 K": 100}}, "gap_of_these_bands_eV": 0.7}, "structure": {"cell": {"a": 12.358, "b": 4.201, "c": 6.147}, "sites": [["Ag", "4c", 0.1783, 0.25, 0.0322], ["Sb", "4c", 0.0155, 0.25, 0.3434], ["S", "4c", 0.3328, 0.25, 0.3035]], "relaxed_in": "r²SCAN+rVV10", "starting_structure": "a calculated one from the Alexandria database"}, "ground_state": {"method": "r²SCAN+rVV10", "program": "dft", "energy_above_hull_meV_per_atom": 72, "magnetic_order": "none"}, "notes_on_the_results": {"notes": ["The bands are r²SCAN's, corrected by a fit to HSE06's own levels at 50 k-points. Near the edges the fit misses a point that is left out of it by about 9 meV, on average.", "The bands have a gap of 0.70 eV, against a gap of 0.27 eV in r²SCAN with spin–orbit coupling. HSE06 was made self-consistent on a thin k-mesh, which can widen a narrow gap by about 0.05 eV.", "Within 0.3 eV of their top, the valence bands have maxima at Γ (one valley), at Γ (one valley, 0.13 eV lower) and at Γ (one valley, 0.29 eV lower). Near the valence band's top the fit misses one of HSE06's own levels by 29 meV, so a valley there may be only the fit's, and the holes' masses and coefficients may be well off.", "The undoped crystal's own electrons and holes change the coefficient by 10 μV/K or more up to 10¹⁹ per cm³ at 900 K, and the second set's often at heavier doping and lower temperature too. Those values hang on the gap, and on giving electrons and holes the same relaxation time.", "The undoped values hang on the gap, and the coefficient above all on the assumption that electrons and holes have the same relaxation time. At 600 K the two sets disagree even in its sign, so the bands alone don't settle it. At 600 K they hold only for a perfect crystal, since a real one's defects can outnumber so few carriers. At 300 K the gap is too wide for the sums to give them.", "The highest power factor is sought among the dopings of 10¹⁷ to 10²¹ per cm³ that give the coefficient the carriers' own sign, and leave the Fermi level within 0.5 eV of the gap. At 300 K its coefficient is under 100 μV/K in size, so the carriers' own conduction of heat would leave a poor thermoelectric."]}, "run_times": {"this_property": ["r²SCAN single point, 2 runs (12 atoms): 9 s (30 k-points) and 10 s (150 k-points) on 4 vCPUs.", "r²SCAN single point with band energies, 4 runs (12 atoms, 72 k-points): from 10 s (bands at 17 k-points) to 36 s (bands at 101 k-points) on 4 vCPUs, summing to 70 s.", "r²SCAN+SOC single point with band energies, 8 runs (12 atoms, 64 k-points): from 16 s (bands at 8 k-points) to 34 s (bands at 61 k-points) on 16 vCPUs (AMD EPYC), summing to 3.4 min.", "Gaussian-process model of a hybrid's correction to the bands, 4 runs: 1 s each on 4 vCPUs (Intel Xeon), summing to 4 s.", "HSE06+SOC single point with band energies, 4 runs (12 atoms, 18 k-points, light settings): from 49 s to 73 s (both of those: bands at 9 k-points) on 32 vCPUs (AMD EPYC), summing to 4.2 min.", "BoltzTraP2, band interpolation and Boltzmann transport (12 atoms, 9 bands, 247 irreducible k-points): 3 s on 4 vCPUs (Intel Xeon).", "BoltzTraP2, band interpolation and search for valleys (12 atoms, 9 bands, 247 irreducible k-points): 2 s on 4 vCPUs (Intel Xeon).", "Together these used 3.3 vCPU-hours."]}}